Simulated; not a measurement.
{"formula": "Sr4GaMoO8", "space_group": "Cmmm", "property": "altermagnetism and spin splitting", "method": {"name": "r²SCAN+U (U = 2.7 eV on Mo)", "program": "dft", "known_error": "Its classing of a given order agreed with a second analysis for all 137 antiferromagnets in our tests, so it is as sure as the calculated order and structure."}, "notes": ["The remaining notes are on the crystal's structure and ground state.", "The gap in r²SCAN+U may be too narrow, but a U on Mo or W can also open a gap in a crystal that is really a metal.", "r²SCAN+U can choose the wrong magnetic order, or give one to a crystal that really has none.", "A U can give moments to a compound with one d electron that really has none, as it does the metal SrVO₃, and VO₂, whose ions really pair."], "structure": {"cell": {"a": 5.487, "b": 12.633, "c": 5.554}, "sites": [["Sr", "4i", 0, 0.3515, 0], ["Sr", "4j", 0, 0.1452, 0.5], ["Ga", "2a", 0, 0, 0], ["Mo", "2c", 0.5, 0, 0.5], ["O", "4i", 0, 0.1579, 0], ["O", "4j", 0, 0.3391, 0.5], ["O", "8o", 0.2549, 0, 0.2508]], "relaxed_in": "r²SCAN+U (U = 2.7 eV on Mo)", "starting_structure": "a guess, made by putting other elements into another crystal's structure, and relaxing or resizing it with learned potentials"}, "values": {"is_altermagnet": false, "largest_spin_moment_within_a_sphere_μB": 0.52}, "ground_state": {"method": "r²SCAN+U", "program": "dft", "energy_above_hull_meV_per_atom": 0, "magnetic_order": "antiferromagnetic"}, "notes_on_the_results": {"notes": ["In the calculated order, spins are parallel out to 5.49 Å, and opposed in all of the Mo–Mo pairs at 5.55 Å and in all at 6.89 Å. The real crystal's pattern can be another.", "It isn't an altermagnet, since a translation takes one spin's atoms to the other's, which makes the two spins' bands the same at every k-point. None of the orders that were searched is one."]}}